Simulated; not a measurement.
{"formula": "LaCu2Au4", "space_group": "I4/mmm", "property": "relaxed structure and formation energy", "method": {"name": "r²SCAN", "program": "dft", "known_error": "On alloys and other crystals with few anions or none in our tests, it missed measured formation enthalpies by 0.05 eV per atom and volumes by 1.5% on average. Its competing phases and elements may have used any of our builds. Put on one zero, their energies agreed within 0.13 meV per atom in nine of ten, but about one magnetic run in fifty ended in another state."}, "notes": ["A learned potential took the relaxation's first steps, and DFT finished it. No distortion of lower symmetry was looked for, except any that an order of spins or orbitals brings, so the crystal may be unstable against one.", "The values with spin–orbit coupling rest on a further run, with no atom moved. All the others leave it out.", "The hull is built from a list of measured and predicted phases of these elements, in the same method. Most of those were relaxed by a learned potential and then loosely by DFT, which in a few left the potential's cell as it was.", "In our tests the cohesive energies of 22 transition metals missed by 0.4 eV per atom on average, and a compound carries its elements' errors in proportion.", "The states at the Fermi level are averaged over about 0.1 eV.", "The formation energy is relative to double hcp La, fcc Cu and fcc Au.", "Our list of phases has no other structure of this formula, so none was compared."], "values": {"formation_energy_eV_per_atom": -0.408, "energy_above_hull_meV_per_atom": 73, "cohesive_energy_eV_per_atom": 4.04, "band_gap_eV": 0.0, "states_at_fermi_level_per_eV_per_atom": 0.57, "unenhanced_sommerfeld_coefficient_mJ_per_K2_per_mol_of_atoms": 1.33, "density_g_per_cm3": 13.5, "volume_Å3_per_atom": 18.52, "magnetic_order": "none", "formation_energy_with_spin_orbit_eV_per_atom": -0.416, "band_gap_with_spin_orbit_eV": 0.0, "states_at_fermi_level_with_spin_orbit_per_eV_per_atom": 0.58, "dimensions_of_bonding": 3, "is_polar": false, "nearest_neighbours_Å": {"Cu–Cu": 2.62, "Au–Au": 2.8, "La–Au": 2.99}, "neighbours": {"La": "12 Au (4 at 2.99 and 8 at 3.28 Å)", "Cu": "2 Cu at 2.62 Å and 8 Au at 2.86 Å", "Au": "4 Au (2 at 2.80 and 2 at 2.81 Å), 4 Cu at 2.86 Å and 3 La (1 at 2.99 and 2 at 3.28 Å)"}, "shortest_distances_of_other_pairs_Å": {"La–Cu": 3.75}, "lowest_mixture_of_other_formulas": [{"formula": "La14Au51", "space_group": "P-6", "share_of_atoms": 0.663, "formation_energy_eV_per_atom": -0.712, "structure_is_from": "the Materials Project"}, {"formula": "Cu3Au", "space_group": "Pm-3m", "share_of_atoms": 0.204, "formation_energy_eV_per_atom": -0.041, "structure_is_from": "the Materials Project"}, {"formula": "Cu", "share_of_atoms": 0.133}], "energy_above_that_mixture_meV_per_atom": 73}, "structure": {"cell": {"a": 7.032, "c": 5.242}, "sites": [["La", "2a", 0, 0, 0], ["Cu", "4d", 0, 0.5, 0.25], ["Au", "8h", 0.301, 0.301, 0]], "relaxed_in": "r²SCAN", "before_relaxation": {"source": "a calculated one from the Alexandria database", "space_group": "I4/mmm", "cell": {"a": 7.108, "c": 5.287}, "sites": [["La", "2a", 0, 0, 0], ["Cu", "4d", 0, 0.5, 0.25], ["Au", "8h", 0.3014, 0.3014, 0]]}}, "notes_on_the_results": {"notes": ["No lower state came from starting with parallel spins."]}, "run_times": {"relaxation_and_ground_state": ["The learned potential PET-MAD, first guess at the structure, which DFT may not use (7 atoms): 14 s on 4 vCPUs (AMD EPYC).", "r²SCAN single point, 5 runs (7 atoms): from 9 s (256 k-points, light settings) to 15 s (720 k-points) on 4 vCPUs (AMD EPYC), summing to 60 s.", "r²SCAN relaxation (7 atoms, 7×7×7 k-mesh, 5 steps): 15 s on 4 vCPUs (AMD EPYC).", "r²SCAN relaxation (7 atoms, 720 k-points, 4 steps): 10 s on 16 vCPUs (AMD EPYC).", "r²SCAN single point with band energies (7 atoms, 320 k-points, bands at 216 k-points): 24 s on 4 vCPUs (AMD EPYC).", "r²SCAN single point with density of states (7 atoms, 6×6×6 k-mesh, 12×12×12 k-mesh for the density of states): 23 s on 4 vCPUs (AMD EPYC).", "r²SCAN+SOC single point with density of states (7 atoms, 6×6×6 k-mesh, 12×12×12 k-mesh for the density of states): 22 s on 16 vCPUs (AMD EPYC).", "Together these used 18 vCPU-minutes."]}}